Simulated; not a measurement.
{"formula": "Ag4SnTe5", "space_group": "I4/m", "property": "Mössbauer parameters", "of": {"nucleus": "119Sn"}, "method": {"name": "r²SCAN+rVV10", "program": "dft", "known_error": "In our tests its isomer shifts missed 27 measured ones by 0.12 mm/s on average, and its splittings were typically a quarter off, and too large for tin(II)."}, "notes": ["The parameters are for atoms at rest. Velocities are for the γ ray of 23.87 keV. The splitting has the sign of eQVzz, for the excited level's tabulated quadrupole moment Q of −132 mb (Stone, IAEA, INDC(NDS)-0833, 2021).", "The isomer shift is against CaSnO₃ or SnO₂, from the density at the nucleus by a straight line that is fitted to the measured shifts of 27 sites. How well it ranks similar crystals hasn't been tested.", "Spin–orbit coupling is left out, which can move the gradients at and beside Sn and Te. In our tests it moved some heavy elements' by next to nothing, and Bi's in Bi₂Se₃ by over half."], "structure": {"cell": {"a": 9.3, "c": 5.868}, "sites": [["Ag", "8h", 0.2046, 0.3926, 0], ["Sn", "2a", 0, 0, 0], ["Te", "2b", 0, 0, 0.5], ["Te", "8h", 0.0953, 0.693, 0]], "relaxed_in": "r²SCAN+rVV10", "starting_structure": "a calculated one from the Alexandria database"}, "values": {"sites": {"Sn": {"isomer_shift_mm_per_s": 2.53, "quadrupole_splitting_mm_per_s": -0.3, "Vzz_1e21_V_per_m2": 3.67, "asymmetry": 0, "Vzz_axis": "along c (towards a neighbouring Te)"}}}, "ground_state": {"method": "r²SCAN+rVV10", "program": "dft", "energy_above_hull_meV_per_atom": 37, "magnetic_order": "none"}, "notes_on_the_results": {"notes": ["By Löwdin's projections, Sn's valence shell holds 1.60 s and 2.19 p electrons, of which the p orbital along the axis of Vzz holds 0.70 electrons, and the two across it 0.75 each on average. These counts move charge from anions to cations, so they compare only between sites with like neighbours, and to about 0.03 electron. In our tests an imbalance of under 0.2 electron followed the gradient poorly. In a few test crystals an s electron was worth about +3.6 mm/s of shift, and a p electron −0.4."]}, "run_times": {"this_property": ["r²SCAN+rVV10 single point with electric field gradients, 2 runs (10 atoms): 18 s (768 k-points) and 35 s (2,048 k-points) on 16 vCPUs (AMD EPYC).", "r²SCAN+rVV10 single point (10 atoms, 360 k-points): 14 s on 16 vCPUs (AMD EPYC).", "Together these used 18 vCPU-minutes."]}}